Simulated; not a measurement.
{"series": "Guests making the same hops into vacancies of amorphous Zr₄₁Si₁₁N₄₈, in which only the guest changes", "guest": "K", "host": "amorphous Zr₄₁Si₁₁N₄₈", "what": "One K atom on a site of Zr, hopping into a vacancy of that site's element beside it. A real glass needn't diffuse by vacancies, which can close up, above all when it's warm.", "method": "Plane-wave PAW DFT in our DFT code, in neutral cells at the host's own lattice, with a Gaussian smearing of 0.1 eV and no vibrational terms. r²SCAN relaxed the atoms to about 0.025 eV/Å, and ran climbing-image elastic bands to 0.06, at the one k-point (¼, ¼, ¼) and without the program's default test that a top has only one unstable direction. Its energies are single points with a search for lower electronic states, on a shifted 2×2×2 mesh, with a smooth cutoff centred on 510 eV, and are extrapolated to no smearing. PBEsol and RPBE have the same structures, scaled to the host's volume in that functional, with no relaxation or search of their own, so a very low barrier can come out negative. They start from r²SCAN's state, or for a foreign guest from V to Ni afresh, with a moment on it.", "search": "The learned potential PET-MAD-S 1.6 tried 24 random vacancies, each with up to three of its nearest like atoms. 19 stayed open at both ends of a hop with a barrier, and each took its easiest such hop. r²SCAN ran 11 of them for the host's own atom, and these are among those that it confirmed. So they aren't a fair sample of all its sites, and probably favour that atom over a guest. A guest starts from that atom's band. The potential also relaxed three bowed paths for it, and r²SCAN ran the lowest that went another way, if that was about as low. Other neighbours' hops, and the vacancy's way back round the guest, weren't tried.", "definitions": "The substitution energy is that of exchanging a host atom for the guest, with both elements as reservoirs. It and the binding count from any lower state to which the host relaxed once its atom was put back (host_settled_by_eV). A vacancy's formation energy is against its own element too. The binding is positive where the guest makes the vacancy cheaper to form. The barrier is the path's top over its start. The activation over the host's own atom is the guest's barrier, less that atom's on the same hop and less the binding. An element's reference is its crystal, relaxed in each functional: body-centred cubic K; hexagonal close-packed Zr. A rate is (kT/h) exp(−barrier/kT), with that prefactor assumed, for a guest that is already at the start. It ignores the hop back, and so is no rate of diffusion. Neighbours lie within 0.45 Å of the sum of the two covalent radii. Charges and volumes are Bader's, and are null where the program warned of unstable basins at or beside the guest, and for Be, whose charges proved erratic. Moments are Hirshfeld's, and in a host that is otherwise no magnet a small one on the cell alone may be an artefact. atoms_near lists those within 3.6 Å of the guest, by their x, y and z from it in Å. band is at the one k-point, and gives each image's distance of the guest from its start in Å, and its energy in eV. Of the other bands, an unfinished one was usually stopped as too high, so its top is no saddle, and one to no well ends under 0.05 eV below its top. band's_warnings are the program's own codes. estimated_change_at_a_relaxed_volume_eV comes from the pressures and the bulk modulus, and isn't included in any value.", "lab_check": "This sort of host hasn't been checked. In metallic glasses, changes between guests in the main method's mean activation over the host's own atom missed those in measured activation energies of diffusion by 105% of their size.", "known_errors": "Sites differ, and one guest's barriers in one host scatter by a median 60% of their mean. A missed path leaves a barrier too high. Twice as many bowed paths from another seed moved 48 barriers by a mean of 0.000 eV (0.0% of their mean size). Going from the one k-point to the mesh moved 1309 barriers of voids and vacancies by a mean of 0.05 eV (5% of their mean size), and a 3×3×3 mesh then moved 16 voids' barriers by a mean of 0.02 eV (1% of their mean size). VASP's r²SCAN, on the same structures, differed from 23 barriers by a mean of 0.005 eV (0.5% of their mean size). The test of a top's order left 13 voids' barriers unchanged, 12 of them in metallic glasses. Three more, in trial cells of nitrides, gave no comparison, as the repeat found a lower start. No larger cell was tried.", "the_host": {"cells": "3 periodic cells with no surface, chosen from four or five for a low energy and no strong Bragg peak, though so small a cell can be partly ordered or demixed. Learned potentials quenched them from the melt (NEP89, under 1 GPa, at about 100 and 500 K/ps; PET-MAD-S 1.6 at about 200 K/ps), with springs to keep hot anions from pairing. The learned PET-MAD-S 1.6 annealed each briefly and kept whichever of 430 or more local disturbances, swaps of unlike atoms among them, lowered it, and r²SCAN relaxed it to about zero stress. Such a glass can still settle further, and a deposited film can be more porous, less pure or crystalline.", "atoms_in_a_cell": {"N": 54, "Si": 12, "Zr": 46}, "in_r²SCAN_without_spin": {"density_g_cm3": 5.44, "one_cell's_rough_bulk_modulus_GPa": 140, "states_at_the_Fermi_level_per_eV_and_atom": 0.15}}, "over_the_hops": {"on_Zr_sites": {"substitution_energy_eV": {"count": 4, "mean": {"r²SCAN": 3.94, "PBEsol": 4.21, "RPBE": 4.0}, "r²SCAN's_range": [3.08, 4.84], "r²SCAN's_standard_error": 0.37, "methods'_agreement_beyond_0.05_eV": {"on_each_member's_sign": {"agree": 4, "disagree": 0}, "on_each_pair's_order": {"agree": 6, "disagree": 0}}}, "binding_to_the_vacancy_eV": {"count": 2, "mean": {"r²SCAN": -0.16, "PBEsol": -0.13, "RPBE": 0.0}, "r²SCAN's_range": [-0.35, 0.04], "r²SCAN's_standard_error": 0.19, "methods'_agreement_beyond_0.05_eV": {"on_each_member's_sign": {"agree": 1, "disagree": 1}, "on_each_pair's_order": {"agree": 1, "disagree": 0}}}, "barrier_eV": {"count": 2, "mean": {"r²SCAN": 0.69, "PBEsol": 0.74, "RPBE": 0.59}, "r²SCAN's_range": [0.62, 0.77], "r²SCAN's_standard_error": 0.07, "methods'_agreement_beyond_0.05_eV": {"on_each_member's_sign": {"agree": 2, "disagree": 0}, "on_each_pair's_order": {"agree": 1, "disagree": 0}}}, "activation_over_the_host's_own_atom_eV": {"count": 2, "mean": {"r²SCAN": -1.48, "PBEsol": -1.62, "RPBE": -1.56}, "r²SCAN's_range": [-1.89, -1.08], "r²SCAN's_standard_error": 0.4, "methods'_agreement_beyond_0.05_eV": {"on_each_member's_sign": {"agree": 2, "disagree": 0}, "on_each_pair's_order": {"agree": 1, "disagree": 0}}}}}, "hops": [{"hop": 1, "cell": 1, "between_sites_of": "Zr", "barrier_eV": {"r²SCAN": 0.77, "PBEsol": 0.82, "RPBE": 0.73}, "end_over_start_eV": {"r²SCAN": 0.55, "PBEsol": 0.61, "RPBE": 0.53}, "substitution_energy_eV": {"r²SCAN": 3.71, "PBEsol": 3.84, "RPBE": 3.78}, "binding_to_the_vacancy_eV": {"r²SCAN": 0.04, "PBEsol": -0.07, "RPBE": 0.14}, "activation_over_the_host's_own_atom_eV": {"r²SCAN": -1.89, "PBEsol": -1.89, "RPBE": -1.91}, "barrier_of_the_host's_own_atom_eV": {"r²SCAN": 2.61, "PBEsol": 2.78, "RPBE": 2.51}, "vacancy's_formation_energy_with_no_guest_eV": {"r²SCAN": 1.91, "PBEsol": 2.04, "RPBE": 1.53}, "log10_of_the_hop's_rate_per_s": {"100 °C": {"r²SCAN": 2.5, "PBEsol": 1.8, "RPBE": 3.0, "spread": 1.2}, "400 °C": {"r²SCAN": 7.4, "PBEsol": 7.0, "RPBE": 7.7, "spread": 0.7}}, "in_r²SCAN": {"with_no_vacancy": {"distance_from_the_site_Å": 0.7, "neighbours": {"N": {"count": 4, "shortest_Å": 2.47, "mean_Å": 2.61}, "Si": {"count": 1, "shortest_Å": 2.98, "mean_Å": 2.98}, "Zr": {"count": 11, "shortest_Å": 3.1, "mean_Å": 3.57}}, "charge_e": 0.68, "volume_Å³": 16.2, "moment_μB": 0.0}, "at_the_start": {"neighbours": {"N": {"count": 4, "shortest_Å": 2.54, "mean_Å": 2.64}, "Si": {"count": 1, "shortest_Å": 2.98, "mean_Å": 2.98}, "Zr": {"count": 10, "shortest_Å": 3.21, "mean_Å": 3.67}}, "charge_e": 0.72, "volume_Å³": 17.3, "moment_μB": 0.0, "atoms_near": "N 1.44 1.76 -1.14; N -0.75 -1.15 2.21; N 1.08 -2.45 -0.14; N -2.44 1.05 0.64; Si -2.07 -1.85 -1.11; Zr 2.18 2.27 0.64; Zr -1.77 0.82 2.57; Zr -0.08 -3.10 1.47; Zr 2.40 0.61 -2.44; Zr -1.13 -0.46 -3.30"}, "at_the_top": {"neighbours": {"N": {"count": 2, "shortest_Å": 2.37, "mean_Å": 2.46}, "Si": {"count": 2, "shortest_Å": 3.18, "mean_Å": 3.19}, "Zr": {"count": 6, "shortest_Å": 3.04, "mean_Å": 3.39}}, "charge_e": 0.71, "volume_Å³": 18.1, "moment_μB": 0.0, "atoms_near": "N 2.25 0.62 -0.44; N -2.13 -0.24 1.39; Zr -2.95 -0.54 -0.49; Si 0.01 2.31 2.19; Si -1.32 -2.89 -0.36; Zr -0.52 -1.66 -2.69; Zr -1.08 -0.29 3.20; Zr 2.90 1.15 1.36; N -0.06 -2.12 2.75; N -2.36 -0.58 -2.48"}, "moving_most_across_the_top": "the guest", "at_the_end": {"neighbours": {"N": {"count": 4, "shortest_Å": 2.37, "mean_Å": 2.79}, "Si": {"count": 2, "shortest_Å": 3.02, "mean_Å": 3.11}, "Zr": {"count": 10, "shortest_Å": 3.01, "mean_Å": 3.65}}, "charge_e": 0.7, "volume_Å³": 17.2, "moment_μB": 0.0, "cell's_moment_μB": 0.7}, "jump_Å": 2.26, "neighbours_left_behind": 8, "other_atoms_that_moved_over_1_Å": [], "band": [[0.0, 0.0], [0.2, 0.08], [0.5, 0.3], [1.0, 0.63], [1.4, 0.77], [1.8, 0.7], [2.1, 0.61], [2.3, 0.57]], "moved_with_spin": false, "rise_in_the_cell's_pressure_from_start_to_top_GPa": 0.18, "estimated_change_at_a_relaxed_volume_eV": {"barrier": -0.01}}}, {"hop": 2, "cell": 2, "between_sites_of": "Zr", "barrier_eV": {"r²SCAN": 0.62, "PBEsol": 0.65, "RPBE": 0.45}, "end_over_start_eV": {"r²SCAN": -0.05, "PBEsol": -0.09, "RPBE": -0.06}, "substitution_energy_eV": {"r²SCAN": 4.84, "PBEsol": 5.39, "RPBE": 4.89}, "binding_to_the_vacancy_eV": {"r²SCAN": -0.35, "PBEsol": -0.2, "RPBE": -0.14}, "activation_over_the_host's_own_atom_eV": {"r²SCAN": -1.08, "PBEsol": -1.35, "RPBE": -1.2}, "barrier_of_the_host's_own_atom_eV": {"r²SCAN": 2.05, "PBEsol": 2.2, "RPBE": 1.78}, "vacancy's_formation_energy_with_no_guest_eV": {"r²SCAN": 2.21, "PBEsol": 2.77, "RPBE": 2.02}, "log10_of_the_hop's_rate_per_s": {"100 °C": {"r²SCAN": 4.5, "PBEsol": 4.1, "RPBE": 6.9, "spread": 2.8}, "400 °C": {"r²SCAN": 8.5, "PBEsol": 8.2, "RPBE": 9.8, "spread": 1.6}}, "in_r²SCAN": {"with_no_vacancy": {"distance_from_the_site_Å": 0.5, "neighbours": {"N": {"count": 5, "shortest_Å": 2.45, "mean_Å": 2.55}, "Si": {"count": 1, "shortest_Å": 3.08, "mean_Å": 3.08}, "Zr": {"count": 9, "shortest_Å": 2.91, "mean_Å": 3.4}}, "charge_e": 0.67, "volume_Å³": 14.7, "moment_μB": 0.0}, "at_the_start": {"neighbours": {"N": {"count": 5, "shortest_Å": 2.43, "mean_Å": 2.56}, "Si": {"count": 1, "shortest_Å": 2.97, "mean_Å": 2.97}, "Zr": {"count": 9, "shortest_Å": 3.14, "mean_Å": 3.5}}, "charge_e": 0.7, "volume_Å³": 15.6, "moment_μB": 0.0, "cell's_moment_μB": 0.5, "atoms_near": "N 0.15 -0.73 2.31; N 1.24 -1.63 -1.32; N 2.42 0.41 0.97; N -1.72 1.95 -0.49; N 1.11 1.38 -1.99; Si -2.19 -1.24 -1.57; Zr -0.84 0.93 2.88; Zr -1.07 1.97 -2.40; Zr 2.98 1.15 -0.83; Zr 2.09 -1.49 2.17; Zr -3.27 0.79 0.08; Zr 1.37 -0.47 -3.09"}, "at_the_top": {"neighbours": {"N": {"count": 4, "shortest_Å": 2.37, "mean_Å": 2.77}, "Si": {"count": 1, "shortest_Å": 2.78, "mean_Å": 2.78}, "Zr": {"count": 10, "shortest_Å": 3.32, "mean_Å": 3.64}}, "charge_e": 0.72, "volume_Å³": 17.2, "moment_μB": 0.0, "cell's_moment_μB": 0.8, "atoms_near": "N 0.61 0.42 2.25; N 1.67 -0.67 -1.58; Si -1.99 -0.01 -1.94; N -1.19 2.88 -0.44; N -0.48 -3.05 -0.70; N 2.73 1.51 0.89; Zr 2.53 -0.36 2.11; Zr -0.43 2.10 2.59; Zr 0.71 -2.35 -2.31; Zr -2.93 1.87 -0.03; N 1.47 2.38 -2.11"}, "moving_most_across_the_top": "the guest", "at_the_end": {"neighbours": {"N": {"count": 5, "shortest_Å": 2.41, "mean_Å": 2.73}, "Si": {"count": 1, "shortest_Å": 2.99, "mean_Å": 2.99}, "Zr": {"count": 10, "shortest_Å": 3.03, "mean_Å": 3.61}}, "charge_e": 0.7, "volume_Å³": 15.9, "moment_μB": 0.0, "cell's_moment_μB": 0.9}, "jump_Å": 2.59, "neighbours_left_behind": 7, "other_atoms_that_moved_over_1_Å": [], "band": [[0.0, 0.0], [0.2, 0.15], [0.3, 0.32], [0.7, 0.5], [1.2, 0.65], [1.6, 0.55], [2.1, 0.34], [2.3, 0.18], [2.5, 0.01], [2.6, -0.04]], "moved_with_spin": false, "rise_in_the_cell's_pressure_from_start_to_top_GPa": 0.2, "estimated_change_at_a_relaxed_volume_eV": {"barrier": -0.02}}}, {"hop": 3, "cell": 2, "between_sites_of": "Zr", "no_barrier": "The guest hardly rests at its start, as its path rises by under 0.05 eV, on the band or in the single points.", "no_binding": "The pair falls from its start with hardly any barrier, so that is no resting place.", "substitution_energy_eV": {"r²SCAN": 3.08, "PBEsol": 3.4, "RPBE": 3.37}, "barrier_of_the_host's_own_atom_eV": {"r²SCAN": 0.39, "PBEsol": 0.32, "RPBE": 0.45}, "vacancy's_formation_energy_with_no_guest_eV": {"r²SCAN": 4.47, "PBEsol": 4.95, "RPBE": 3.87}, "in_r²SCAN": {"with_no_vacancy": {"distance_from_the_site_Å": 0.5, "neighbours": {"N": {"count": 5, "shortest_Å": 2.51, "mean_Å": 2.62}, "Si": {"count": 1, "shortest_Å": 3.22, "mean_Å": 3.22}, "Zr": {"count": 9, "shortest_Å": 2.98, "mean_Å": 3.31}}, "charge_e": 0.67, "volume_Å³": 14.7, "moment_μB": 0.0}, "at_the_start": {"neighbours": {"N": {"count": 5, "shortest_Å": 2.35, "mean_Å": 2.79}, "Si": {"count": 2, "shortest_Å": 3.17, "mean_Å": 3.26}, "Zr": {"count": 8, "shortest_Å": 2.96, "mean_Å": 3.48}}, "charge_e": 0.71, "volume_Å³": 16.3, "moment_μB": 0.0, "cell's_moment_μB": 0.8, "atoms_near": "N 0.06 -0.78 2.22; N 0.49 -1.88 -1.78; N 0.82 2.33 1.27; Zr -1.72 -1.25 -2.06; N 1.95 1.47 -1.89; N 2.93 -0.76 0.65; Si -1.04 1.94 -2.29; Zr 1.23 -0.25 -2.97; Zr 0.17 1.10 3.03; Zr 1.18 3.05 -0.73; Si -3.26 0.56 0.56; N -2.81 -2.12 -0.59; Zr 2.60 -2.32 -0.86"}}}, {"hop": 4, "cell": 3, "between_sites_of": "Zr", "no_barrier": "The guest hardly rests at its start, as its path rises by under 0.05 eV, on the band or in the single points.", "no_binding": "The pair falls from its start with hardly any barrier, so that is no resting place.", "substitution_energy_eV": {"r²SCAN": 4.15, "PBEsol": 4.19, "RPBE": 3.95}, "barrier_of_the_host's_own_atom_eV": {"r²SCAN": 2.83, "PBEsol": 2.83, "RPBE": 2.58}, "vacancy's_formation_energy_with_no_guest_eV": {"r²SCAN": 5.22, "PBEsol": 5.4, "RPBE": 4.23}, "in_r²SCAN": {"with_no_vacancy": {"distance_from_the_site_Å": 0.3, "neighbours": {"N": {"count": 5, "shortest_Å": 2.47, "mean_Å": 2.56}, "Zr": {"count": 11, "shortest_Å": 3.26, "mean_Å": 3.64}}, "charge_e": 0.74, "volume_Å³": 16.7, "moment_μB": 0.0}, "at_the_start": {"neighbours": {"N": {"count": 5, "shortest_Å": 2.41, "mean_Å": 2.57}, "Zr": {"count": 10, "shortest_Å": 3.26, "mean_Å": 3.72}}, "charge_e": 0.76, "volume_Å³": 17.3, "moment_μB": 0.0, "cell's_moment_μB": 0.8, "atoms_near": "N 0.87 1.23 1.88; N 1.19 1.06 -1.95; N -2.28 -0.43 1.04; N 1.86 -1.55 0.98; N -1.50 -0.91 -2.13; Zr -2.98 -1.18 -0.57; Zr -0.71 1.01 -3.08; Zr 1.77 -0.33 2.82"}}}], "run_times": ["r²SCAN relaxations and elastic bands in our DFT code, for a hop into a vacancy, 4 runs (111 atoms): 23 to 46 s each on one H200.", "searches for lower electronic states, and single points in r²SCAN, PBEsol and RPBE, in our DFT code, 7 runs (111 to 112 atoms): 25 to 129 s each on one H200.", "a search for paths on the learned potential PET-MAD-S 1.6, 4 runs (111 atoms): 447 to 631 s each on 4 vCPUs (AMD EPYC).", "r²SCAN relaxations and elastic bands in our DFT code, for a hop into a vacancy, 4 runs (111 atoms): 29 to 56 s each on one H100.", "searches for lower electronic states, and single points in r²SCAN, PBEsol and RPBE, in our DFT code, 8 runs (111 to 112 atoms): 28 to 114 s each on one H100.", "r²SCAN relaxations in our DFT code, of a guest on the host's site, 4 runs (112 atoms): 155 to 164 s each on 8 vCPUs (AMD EPYC 9755).", "r²SCAN relaxation of an element's crystal in our DFT code, 2 runs (1 to 2 atoms): 8 to 12 s each on 8 vCPUs (AMD EPYC).", "PBEsol relaxation of an element's crystal in our DFT code, 2 runs (1 to 2 atoms): 7 to 8 s each on 8 vCPUs (AMD EPYC).", "RPBE relaxation of an element's crystal in our DFT code, 2 runs (1 to 2 atoms): 8 to 9 s each on 8 vCPUs (AMD EPYC)."]}